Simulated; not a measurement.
{"formula": "Mg30CoVO32", "space_group": "P4/mmm", "property": "Bader charges", "method": {"name": "r²SCAN+U (U = 2.3 eV on Co and 1 eV on V), with Bader's analysis of the density", "program": "our DFT code", "known_error": "In our tests on over 100 crystals, our DFT code's and VASP's mean charges of an element differed by 0.01 e in the median, and by about 0.3 e at most, in perchlorates, where our DFT code's match a calculation with all the electrons."}, "notes": ["Sites are numbered by element in the order of the structure's list, and are given only where an element's atoms differ by 0.05 e or more.", "A Bader charge is not an oxidation state: in a salt it's usually smaller, and in an alloy it also counts how the atoms share the space.", "Our own script averages the atoms' charges, and gives any maximum of the density on a bond between two like atoms of a non-metal or metalloid to those atoms.", "The remaining notes are on the crystal's structure and ground state.", "In our tests on oxides, the gap in r²SCAN with a U missed measured ones by 0.5 eV on average, and was about as often too wide as too narrow.", "r²SCAN+U can choose the wrong magnetic order, or give one to a crystal that really has none."], "caution": "The crystal's structure or ground state is in some doubt; see the notes after the results.", "values": {"mean_charges_e": {"Mg": 1.74, "Co": 1.31, "V": 1.46, "O": -1.72}, "charges_of_unlike_sites_e": {"O1": -1.74, "O2": -1.63, "O3": -1.74, "O4": -1.74, "O5": -1.74, "O6": -1.68, "O7": -1.69, "O8": -1.74}, "mean_basin_volumes_Å3": {"Mg": 4.5, "Co": 8.8, "V": 9.3, "O": 13.9}}, "structure": {"cell": {"a": 8.424, "c": 8.42}, "sites": [["Mg", "1a", 0, 0, 0], ["Mg", "1b", 0, 0, 0.5], ["Mg", "2e", 0, 0.5, 0.5], ["Mg", "2f", 0, 0.5, 0], ["Mg", "4j", 0.2502, 0.2502, 0], ["Mg", "4k", 0.2496, 0.2496, 0.5], ["Mg", "8s", 0.25, 0, 0.2499], ["Mg", "8t", 0.2494, 0.5, 0.2493], ["Co", "1c", 0.5, 0.5, 0], ["V", "1d", 0.5, 0.5, 0.5], ["O", "2g", 0, 0, 0.25], ["O", "2h", 0.5, 0.5, 0.2479], ["O", "4i", 0, 0.5, 0.2499], ["O", "4l", 0.2496, 0, 0], ["O", "4m", 0.2495, 0, 0.5], ["O", "4n", 0.246, 0.5, 0], ["O", "4o", 0.2457, 0.5, 0.5], ["O", "8r", 0.2504, 0.2504, 0.25]], "relaxed_in": "r²SCAN+U (U = 2.3 eV on Co and 1 eV on V)", "starting_structure": "a calculated one from the Materials Project"}, "ground_state": {"method": "r²SCAN+U", "program": "our DFT code", "energy_above_hull_meV_per_atom": 18, "magnetic_order": "ferrimagnetic"}, "notes_on_the_results": {"notes": ["The remaining notes are on the crystal's structure and ground state.", "The lowest calculated mixture of competing phases rests on the fitted energy of Co, with which that metal's compounds are usually off by 0.1 eV for each of its atoms, and seldom by over 0.3. Alloys and other metal-rich compounds of Co are left out in r²SCAN+U, and one of them might lower the mixture."]}, "run_times": {"this_property": ["Our DFT code, r²SCAN+U single point with Bader charges (64 atoms, 96 k-points, spin-polarised): 5.6 min on 16 vCPUs (Intel Xeon)."]}}